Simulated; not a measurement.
{"formula": "TiRh5Zn4", "space_group": "P4/mmm", "property": "orbital make-up of the electronic states", "method": {"name": "r²SCAN, with Löwdin's projections of the states", "program": "our DFT code", "known_error": "In our tests on 61 crystals, our DFT code and VASP agreed within 0.05 eV on a centre and 1 point on a share nine times in ten, but another choice of orbitals often changes a share by 10 to 60% of itself, and typically moves a centre by 0.1 eV, or by 0.3 for an early metal's d and 0.7 for a metal's p."}, "notes": ["Our DFT code projects the states on free atoms' orbitals, made orthogonal by Löwdin's method, and our own script averages over energy, so counts and shares are approximate.", "A shell's centre is the mean energy of the middle 80% of its filled states, over all its element's atoms, and its marks are the means around their 10% and 90% points. Its count includes its share of the bonds, so a formally empty shell has one too.", "In our tests against measurement (in arXiv:1505.05245 and arXiv:2007.11150), r²SCAN put the d states of Zn and Cd 1.6 to 3.2 eV too high.", "Energies are from the Fermi level, and states are counted down to −12 eV, or −17 for Ti 3d and Zn 3d. A shell may have gaps between its marks, so its centre is a mean and needn't be a level. Weight in a distant band can pull a mark far out, and the centre too.", "Densities of states are of both spins, and are converged to about 5%, except beside narrow peaks and in dips. Those at the Fermi level are averaged over about 0.1 eV, so beside a steep edge they take in its tail.", "The rest of the states lies in shells that aren't named, such as most elements' outer s, or in no orbital, as between the atoms. Most metals' empty p shells aren't projected on, so their neighbours' counts and shares take in part of that weight."], "values": {"filled_shells": {"Ti 3d": {"electrons_per_atom": 2.7, "centre_eV": -2.96, "lower_mark_eV": -4.7, "upper_mark_eV": -0.9}, "Rh 4d": {"electrons_per_atom": 8.6, "centre_eV": -2.36, "lower_mark_eV": -4.8, "upper_mark_eV": -0.6}, "Zn 3d": {"electrons_per_atom": 10.0, "centre_eV": -6.83, "lower_mark_eV": -7.2, "upper_mark_eV": -5.9}}, "states_at_the_fermi_level_per_eV_per_atom": 0.38, "mean_states_per_eV_per_atom_in_ranges_from_the_fermi_level": {"−1.5 to 0 eV": 1.02, "−0.3 to 0 eV": 0.45, "0 to 0.3 eV": 0.36, "0 to 1.5 eV": 0.44}, "shares_at_the_fermi_level_percent": {"Rh 4d": 65, "Ti 3d": 9, "Zn 3d": 2, "the rest": 24}, "states_at_the_fermi_level_per_eV_per_atom_of_its_element": {"Ti 3d": 0.33, "Rh 4d": 0.5, "Zn 3d": 0.017}}, "structure": {"cell": {"a": 3.031, "c": 14.773}, "sites": [["Ti", "1a", 0, 0, 0], ["Rh", "1d", 0.5, 0.5, 0.5], ["Rh", "2h", 0.5, 0.5, 0.1001], ["Rh", "2h", 0.5, 0.5, 0.3004], ["Zn", "2g", 0, 0, 0.2054], ["Zn", "2g", 0, 0, 0.4013]], "relaxed_in": "r²SCAN", "starting_structure": "a calculated one from the Alexandria database"}, "ground_state": {"method": "r²SCAN", "program": "our DFT code", "energy_above_hull_meV_per_atom": 38, "magnetic_order": "none"}, "notes_on_the_results": {"notes": ["Within 1.5 eV of the Fermi level the density of states, per eV and atom and averaged over about 0.1 eV, is highest (1.33) at −1.35 eV. Within 1.5 eV of the Fermi level it is lowest (0.31) at +0.40 eV."]}, "run_times": {"this_property": ["Our DFT code, r²SCAN single point with density of states (10 atoms, 432 k-points, 2,420-point k-mesh for the density of states): 17 s on 16 vCPUs (AMD EPYC)."]}}